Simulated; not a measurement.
{"title": "Selective deposition: Hf(OtBu)₄ [tetrakis(tert-butoxo)hafnium] on a layer of the inhibitor BuSH [butanethiol] on bare Cu(111)", "layer": {"each_molecule_binds_by": "BuSH → C₄H₉S* + ½ H₂", "molecules_in_the_full_cell": 9, "molecules_per_nm2": 6.1, "note": "The layer is taken as given here, whether or not it would form and last at a process's temperature."}, "notation": "A star marks what is bound to the surface, and an inhibitor's group is written as its formula in square brackets.", "series": [{"series": "Selective deposition: Hf(OtBu)₄ [tetrakis(tert-butoxo)hafnium] on a layer of BuSH [butanethiol] on each surface", "what_changes": "the surface"}, {"series": "Selective deposition: each precursor on a layer of BuSH [butanethiol] on bare Cu(111)", "what_changes": "the precursor"}, {"series": "Selective deposition: Hf(OtBu)₄ [tetrakis(tert-butoxo)hafnium] on a layer of each inhibitor on bare Cu(111)", "what_changes": "the inhibitor"}], "method": {"slab": "The slab was cut from the bulk crystal, with 4 atomic layers. The lowest 2 are held at the bulk's places. Its pattern was then repeated in a wider cell. Learned potentials proposed the layer's packing. For this record DFT relaxed all but the 54 held atoms of the slab's 234 (Cu₁₀₈C₃₆H₈₁S₉), in a periodic cell of 13.08 by 13.08 Å at 120° (1.48 nm²) that is 35 Å high. Those atoms and that height are the full layer's.", "dft": "Plane-wave PAW DFT, with a cutoff of 540 eV (around which the plane waves fade out), a 2×2 mesh of k-points shifted from Γ by 0.5 and 0.5 of a step, Gaussian smearing of 0.2 eV and a dipole correction. Each gas is one molecule in a box, at the same cutoff. Structures were converged on r²SCAN+rVV10's own forces, to 0.05 eV/Å, or at worst 0.1, unless a doubt says otherwise, by our optimiser, in which a learned potential only chooses the next point. Each energy is then a single point with a search for lower electronic states, magnetic ones included. The values in optB88-vdW and rev-vdW-DF2 are such single points on r²SCAN+rVV10's structures, and not those methods' own minima or saddles.", "search": "The structures were proposed by the potential PET-MAD (PET-MAD-S 1.6, learned from r²SCAN without spin), with D3(BJ) added. For binding, the whole precursor was dropped on the layer from up to 36 starts, and the lowest were briefly annealed with the layer. A reaction's own start counts as bound too, unless the potential's way in to it has a hump that would hinder it. A lower start behind such a hump is noted, or listed as a reaction if it binds by over 1.8 eV. Each search's energies count from the lowest, in DFT, of a few forms of the layer alone, among them any lower one that it had itself made. These reactions were searched, unless a note says otherwise: the sort that is fastest on the clean face and up to two others, at the roomiest places that the layer leaves, and the likeliest of a few sorts of attack on the inhibitor. For each, the precursor was lowered into the layer from up to 36 starts, held with its bonds half made, and annealed. The lowest structures were climbed to saddles, or scanned along those bonds. Where the top was low, the precursor was also drawn back out by stages, to look for a higher point on its way in. DFT then converged the best path's top and its products, but didn't follow the path between them. A saddle has a negative curvature in DFT along the reacting bonds, and may have soft unstable motions besides. Where none was reached, the top is a structure that springs held, without the springs' energy, which can lie above or below the true saddle. Where the way in has a top too, the values are for the one whose free energy at 500 K is estimated to be higher, and each rate takes whichever is higher by its own method and temperature. A second learned potential also annealed some of the best structures, and its structure is used where DFT found that clearly lower. A lower pose or path, or another reaction altogether, may exist.", "states": "All of these are r²SCAN+rVV10's, unless a key names another method. An atom's number is its place in the cell, and a bonded neighbour is any atom within about 1.3 times the sum of the covalent radii, which at a saddle can be a mere contact. Energies count from the surface before the step, with any arriving gas far away. The dipole is the whole cell's, and is positive where its positive end is on top. The room above a site is the mean distance to the inhibitors' nearest heavy atom from points 1.5, 3 and 4.5 Å above it, each counted up to 6 Å. Positions are those of the precursor and the atoms that hold it, with the vacuum along +z.", "rates": "Rates are by transition-state theory, from each named method's energies on r²SCAN+rVV10's structures, with a value for each temperature. The spread is the range of the methods' logarithms. rev-vdW-DF2 and optB88-vdW are close kin, so their agreement shows little. Gases are ideal, with their translation, rigid rotation, symmetry number and spin. Estimated vibrations come from a rule of ours, which turns a gas's rigid motions into soft vibrations and is fitted to calculated ones, so their prefactors are only typical ones. On 919 calculated states, most of them outside that fit, it misses the free energy's thermal part by 12% on average (about 13-fold in a rate at 280 °C), and by far more with bulky ligands, so it's shifted to match a like calculated state where there is one. For a bulky precursor that is bonded or reacting on an insulator's layer, that shift instead comes from fits of ours to how tightly its structure is held, made on about 4,000 calculated states. With each face left out in turn, they miss those states' thermal part by 5% on average (about threefold in a rate at 250 °C). They're less sure in the most crowded states, and at a top that is no saddle. On a conductor's layer the same fits are used, and are less sure, since they were made on insulators. They're corrected there by half of their mean miss on the clean face, for that precursor or else for others. Every site is taken to cover 0.2 nm², to match the calculated one, to ignore its neighbours and to trap each molecule that strikes it while it's empty. Desorption follows from that by detailed balance. “At once” marks a constant over kT/h, about 10¹³ s⁻¹, where this theory fails and no spread is given. A reaction's rate is how fast an unreacted site is converted for good, if that were its only reaction. A product can fall back until its by-product leaves, or until a further step uses it up, which is assumed to take a second. Only the time that a site spends unreacted is counted, so a rate can exceed that step's. An H atom that splits off an arriving molecule on a metal is assumed not to return. The rate includes the wait for a molecule, so it can't exceed the collisions, and methods that all reach that limit may still differ on the barrier. Tunnelling, other conformers and a weakly bound molecule's free gliding are left out, so the spread isn't the whole error. These are single steps on an ideal face, and not rates of growth."}, "known_errors": ["This method's transition states missed our check against measurements: r²SCAN+rVV10 put 18 of 19, mostly of small molecules on silicon and metals, lower against the gas than experiments do, and was off by 0.38 eV on average (76% of their mean size, or 3.7 decades in a rate at 250 °C), and rev-vdW-DF2 by 0.30 eV (59%). A second check judged r²SCAN+rVV10's mean errors by pass marks that we fixed beforehand. Its measurements are mostly of small molecules, and its desorptions mostly of weakly bound ones, near 200 K. The 55 free-energy barriers to desorption from metals were 22% off, mostly too high, which passes, but is no better than guessing one value for all (rev-vdW-DF2 was 30% off, mostly too low, and misses). Without Au and Ag r²SCAN+rVV10's error is 32%, which would miss. The 31 on bare oxides and graphite were 18% off, which passes (rev-vdW-DF2 was 29% off, and misses). The 20 prefactors of desorption were 1.5 decades off, mostly too high, which only just passes, but is no better than guessing one value for all. The 16 free-energy barriers to a first reaction on metals were 26% off, mostly too low, which misses (rev-vdW-DF2 was 26% off, mostly too low, and misses). The 14 free-energy barriers to a layer's decomposition on metals were 51% off, mostly too high, which misses, and is no better than guessing one value for all (rev-vdW-DF2 was 50% off, and misses). The worst was four times too high, in a perfect layer that left its fragments no free site, and 3 more layers gave no value. The 10 chances that a precursor reacts at a collision were 4.2 decades off, too high in 8, which misses, and is no better than guessing one value for all (rev-vdW-DF2 was 4.0 decades off, too high in 8, and misses). About half of those references are our estimates from the dose that saturates a face, whereas the calculation is for its best site. The 12 chances that H₂ or CH₄ reacts at a collision with a metal were 1.6 decades off, too high in 12, which passes (rev-vdW-DF2 was 1.0 decades off, too high in 10, and passes). The 43 full layers' densities were 27% off, which misses. On metals the outcome was right for 42 of 43 molecules that react on heating, and 18 of 27 that leave whole, which misses. Another 5 of its slowest cases hadn't ended. No rate was checked for a precursor of Mo, Ru or Hf, on a native oxide, or for any precursor on a layer.", "The layer is one packing in a small periodic cell, on an ideal slab, and a missing molecule repeats in every cell. A real layer has a range of gaps, and boundaries and dirt, and can spread aside to make room. A co-reactant can also change it, as by hydrolysing a silane's remaining ligands. So these numbers don't say whether a real film grows. No barrier in a layer has been checked against a measurement.", "Forty cases on layers were searched again, from another seed and with twice the effort. In r²SCAN+rVV10, 76 bound states moved by 0.06 eV on average (5% of the binding), and three were lower by 0.2 to 0.9 eV. 126 reactions' tops moved by 0.15 eV (13% of their mean distance from the gas's level): 12 were lower by 0.2 to 1.3 eV, and 14 higher by 0.2 to 1.0. So the fastest rate at 250 °C moved over a hundredfold on 17 of 75 faces. Both searches share their potentials and their rules for sites, and can miss the same path.", "Outside the rates, energies are electronic ones, extrapolated to no smearing, with no zero-point, thermal or entropy terms and no spin–orbit coupling. They hold for this slab and coverage, and the slab's size wasn't varied for this case.", "These are calculated steps on ideal slabs, and no forecast of whether or where a film grows, even where the methods agree. A rule that we built on such steps called 22 of 50 published cases of selective deposition rightly (44%), where always saying “no selectivity” gets 25."], "on_the_full_layer": {"the_layer_alone": {"room_above_the_roomiest_site_Å": 1.7, "work_function_eV": 2.96, "dipole_e_Å": 1.62}, "binding": {"value": {"quantity": "adsorption energy of the whole precursor, which is negative where it binds", "eV": {"r²SCAN+rVV10": -0.57, "optB88-vdW": -0.9, "rev-vdW-DF2": -0.51}, "agreement": "The slab's 3 methods with dispersion agree on the sign, and span 0.39 eV, or 68% of r²SCAN+rVV10's value."}, "held_by": "no bond or hydrogen bond, going by distances", "shortest_distances_Å": {"its H to an inhibitor's H": 2.21}, "height_of_its_Hf_above_the_undisturbed_layer's_highest_heavy_atom_Å": 4.4, "bader_charge_of_the_bound_molecule_e": 0.01}, "reactions": [{"sort": "scission of its Hf–OtBu bond", "equation": "Hf(OtBu)₄ → Hf(OtBu)₃* + OtBu*"}, {"sort": "scission of one of its C–H bonds", "equation": "Hf(OtBu)₄ → C₁₆H₃₅HfO₄* + H*, by C–H scission"}, {"sort": "an attack at the S that anchors the inhibitor, with a ligand going to the face's Cu", "equation": "[C₄H₉S]* + Hf(OtBu)₄ → OtBu* + [C₄H₉S]Hf(OtBu)₃"}], "rates": {"celsius": [150, 250, 350], "gas_pressure_Pa": 10, "log10_collisions_with_a_site_per_second": [4.1, 4.0, 4.0], "the_whole_molecule": {"vibrations": "estimated", "entropy_of_adsorption_J_per_mol_K_at_250_C_and_1_bar": -249, "desorption": {"log10_rate_constant_per_second": {"r²SCAN+rVV10": ["at once", "at once", "at once"], "rev-vdW-DF2": ["at once", "at once", "at once"], "optB88-vdW": [11.4, "at once", "at once"]}}, "log10_share_of_sites_taken_if_it_did_not_react": {"r²SCAN+rVV10": [-11.3, -12.4, -13.2], "rev-vdW-DF2": [-12.0, -13.0, -13.6], "optB88-vdW": [-7.3, -9.2, -10.5], "spread": [4.7, 3.8, 3.1]}}, "reactions": [{"equation": "Hf(OtBu)₄ → Hf(OtBu)₃* + OtBu*"}, {"equation": "Hf(OtBu)₄ → C₁₆H₃₅HfO₄* + H*, by C–H scission"}, {"equation": "[C₄H₉S]* + Hf(OtBu)₄ → OtBu* + [C₄H₉S]Hf(OtBu)₃, where the inhibitor's group is in square brackets", "vibrations": "estimated", "over_its_transition_state_from_the_bound_molecule": {"log10_prefactor_per_second_at_250_C": 12.8, "arrhenius_activation_energy_eV_at_250_C": {"r²SCAN+rVV10": 3.14, "rev-vdW-DF2": 2.63, "optB88-vdW": 2.38}, "log10_rate_constant_per_second": {"r²SCAN+rVV10": [-24.6, -17.4, -12.6], "rev-vdW-DF2": [-18.5, -12.5, -8.5], "optB88-vdW": [-15.5, -10.1, -6.4], "spread": [9.1, 7.3, 6.2]}}, "log10_reverse_rate_constant_per_second": {"r²SCAN+rVV10": [11.3, 11.5, 11.7], "rev-vdW-DF2": [10.6, 10.9, 11.2], "optB88-vdW": [10.5, 10.9, 11.1], "spread": [0.8, 0.6, 0.6]}, "log10_chance_that_a_colliding_molecule_reacts_before_it_leaves": {"r²SCAN+rVV10": [-40.0, -33.9, -29.7], "rev-vdW-DF2": [-34.6, -29.5, -26.1], "optB88-vdW": [-28.4, -23.6, -20.9], "spread": [11.6, 10.3, 8.8]}, "log10_rate_per_site_per_second_if_it_were_the_only_reaction": {"r²SCAN+rVV10": [-35.9, -29.9, -25.8], "rev-vdW-DF2": [-30.5, -25.5, -22.1], "optB88-vdW": [-24.3, -19.6, -16.9], "spread": [11.6, 10.3, 8.9]}}]}}, "on_the_layer_with_one_molecule_missing": {"the_layer_alone": {"room_above_the_roomiest_site_Å": 2.6, "work_function_eV": 3.12, "dipole_e_Å": 1.5}, "binding": {"value": {"quantity": "adsorption energy of the whole precursor, which is negative where it binds", "eV": {"r²SCAN+rVV10": -0.88, "optB88-vdW": -1.23, "rev-vdW-DF2": -0.74}, "agreement": "The slab's 3 methods with dispersion agree on the sign, and span 0.49 eV, or 56% of r²SCAN+rVV10's value."}, "held_by": "no bond or hydrogen bond, going by distances", "shortest_distances_Å": {"its Hf to an inhibitor's H": 2.97}, "height_of_its_Hf_above_the_undisturbed_layer's_highest_heavy_atom_Å": 3.1, "bader_charge_of_the_bound_molecule_e": 0.02}, "reactions": [{"sort": "scission of its Hf–OtBu bond", "equation": "Hf(OtBu)₄ → Hf(OtBu)₃* + OtBu*"}, {"sort": "scission of one of its C–H bonds", "equation": "Hf(OtBu)₄ → C₁₆H₃₅HfO₄* + H*, by C–H scission", "outcome": "DFT converged a saddle.", "doubts": ["Some of these results are doubtful; see the notes after them."], "values": [{"quantity": "energy of the saddle, from the layer and the gas apart", "eV": {"r²SCAN+rVV10": 1.84, "optB88-vdW": 1.24, "rev-vdW-DF2": 1.97}, "agreement": "The slab's 3 methods with dispersion agree on the sign, and span 0.73 eV, or 40% of r²SCAN+rVV10's value."}, {"quantity": "barrier, from the bound precursor to the saddle", "eV": {"r²SCAN+rVV10": 2.72, "optB88-vdW": 2.47, "rev-vdW-DF2": 2.71}, "agreement": "The slab's 3 methods with dispersion span 0.25 eV, or 9% of r²SCAN+rVV10's value."}, {"quantity": "that top less the same reaction's on the clean face, each from its own reactants apart, in its own cell and at its own best site, which needn't be the same one", "eV": {"r²SCAN+rVV10": 2.19, "optB88-vdW": 1.09, "rev-vdW-DF2": 1.5}, "agreement": "The slab's 3 methods with dispersion agree on the sign, and span 1.10 eV, or 50% of r²SCAN+rVV10's value."}, {"quantity": "reaction energy with all the products on the surface, from the layer and the gas apart", "eV": {"r²SCAN+rVV10": 1.21, "optB88-vdW": 0.59, "rev-vdW-DF2": 1.31}, "agreement": "The slab's 3 methods with dispersion agree on the sign, and span 0.72 eV, or 60% of r²SCAN+rVV10's value."}], "states": [{"state": "the reaction's top", "energy_eV": 1.84, "lengths_Å": {"C222–H227": 1.69, "H227–Cu87": 1.51, "C222–Cu87": 2.15}, "height_of_its_Hf_above_the_undisturbed_layer's_highest_heavy_atom_Å": 1.1, "bonded_neighbours_Å": {"Cu87": "H227 1.51, C222 2.15, S211 2.37, S183 2.42, Cu85 2.47, Cu84 2.69", "C222": "H228 1.09, H229 1.09, C223 1.54, Cu87 2.15", "H227": "Cu87 1.51"}, "bader_charges_e": {"Cu87": 0.46, "C222": -0.17, "H227": -0.05}, "work_function_eV": 2.87, "dipole_e_Å": 1.71}, {"state": "the products on the surface", "energy_eV": 1.21, "lengths_Å": {"C222–H227": 3.35, "H227–Cu87": 2.36, "C222–Cu87": 1.95}, "height_of_its_Hf_above_the_undisturbed_layer's_highest_heavy_atom_Å": 1.7, "bonded_neighbours_Å": {"Cu87": "C222 1.95, S211 2.19", "C222": "H228 1.10, H229 1.10, C223 1.53, Cu87 1.95", "H227": "Cu85 1.71, Cu84 1.76, Cu104 1.82"}, "bader_charges_e": {"Cu87": 0.4, "C222": -0.25, "H227": -0.32}, "work_function_eV": 3.24, "dipole_e_Å": 1.4}], "positions_Å": {"the reaction's top": "Cu84 0.79 3.79 12.31; Cu85 2.86 5.00 12.06; Cu87 2.70 3.77 14.20; S183 3.56 1.56 13.70; S211 4.71 5.03 14.14; Hf221 1.55 4.10 20.33; C222 1.44 3.73 15.94; C223 2.22 4.25 17.17; C224 2.45 5.74 17.04; C225 3.49 3.44 17.39; O226 1.42 4.05 18.37; H227 1.23 4.07 14.30; H228 1.29 2.66 16.01; H229 0.46 4.21 15.95; H230 1.48 6.23 16.95; H231 3.03 5.97 16.14; H232 2.96 6.14 17.92; H233 4.05 3.84 18.24; H234 4.13 3.45 16.51; H235 3.22 2.41 17.61; C236 2.19 7.93 22.14; C237 2.74 6.51 22.06; C238 2.43 5.77 23.36; C239 4.25 6.51 21.81; O240 2.11 5.84 20.97; H241 1.11 7.89 22.32; H242 2.65 8.47 22.97; H243 2.37 8.48 21.22; H244 2.93 6.24 24.20; H245 1.35 5.79 23.55; H246 2.76 4.74 23.30; H247 4.61 5.48 21.78; H248 4.47 6.98 20.85; H249 4.78 7.05 22.60; C250 -1.57 4.72 22.76; C251 -0.96 3.40 22.29; C252 -0.09 2.78 23.39; C253 -2.05 2.42 21.89; O254 -0.14 3.66 21.16; H255 -2.17 4.57 23.66; H256 -0.78 5.44 22.99; H257 -2.21 5.14 21.99; H258 0.70 3.47 23.69; H259 0.37 1.86 23.03; H260 -0.70 2.54 24.27; H261 -2.73 2.23 22.73; H262 -2.64 2.83 21.06; H263 -1.62 1.47 21.57; C264 5.00 1.92 20.74; C265 3.75 1.95 21.61; C266 4.11 2.38 23.02; C267 3.05 0.59 21.65; O268 2.85 2.89 21.04; H269 5.71 1.17 21.10; H270 4.74 1.69 19.71; H271 5.48 2.90 20.76; H272 3.21 2.45 23.64; H273 4.60 3.36 23.01; H274 4.78 1.66 23.48; H275 2.68 0.33 20.66; H276 2.20 0.63 22.33; H277 3.73 -0.19 21.99"}, "notes_on_the_results": {"doubts": ["Its saddle wasn't followed down to the reactants and the products.", "The search drew one of the face's own Cu atoms 2.0 Å up, and the energies include that. No barrier to that was calculated.", "The search drew one of the face's own Cu atoms 2.9 Å up in the products, and the energies include that. No barrier to that was calculated."]}}, {"sort": "an attack at the S that anchors the inhibitor, with a ligand going to the face's Cu", "equation": "[C₄H₉S]* + Hf(OtBu)₄ → OtBu* + [C₄H₉S]Hf(OtBu)₃"}], "rates": {"celsius": [150, 250, 350], "gas_pressure_Pa": 10, "log10_collisions_with_a_site_per_second": [4.1, 4.0, 4.0], "the_whole_molecule": {"vibrations": "estimated", "entropy_of_adsorption_J_per_mol_K_at_250_C_and_1_bar": -249, "desorption": {"log10_rate_constant_per_second": {"r²SCAN+rVV10": [11.7, "at once", "at once"], "rev-vdW-DF2": ["at once", "at once", "at once"], "optB88-vdW": [7.5, 10.1, 11.8]}}, "log10_share_of_sites_taken_if_it_did_not_react": {"r²SCAN+rVV10": [-7.6, -9.4, -10.6], "rev-vdW-DF2": [-9.3, -10.8, -11.8], "optB88-vdW": [-3.5, -6.1, -7.8], "spread": [5.8, 4.7, 4.0]}}, "reactions": [{"equation": "Hf(OtBu)₄ → Hf(OtBu)₃* + OtBu*"}, {"equation": "Hf(OtBu)₄ → C₁₆H₃₅HfO₄* + H*, by C–H scission", "note": "By r²SCAN+rVV10 at 150 °C its H could return within a second, so its rate holds only if that H is carried off.", "vibrations": "estimated", "over_its_transition_state_from_the_bound_molecule": {"log10_prefactor_per_second_at_250_C": 10.8, "arrhenius_activation_energy_eV_at_250_C": {"r²SCAN+rVV10": 2.55, "rev-vdW-DF2": 2.54, "optB88-vdW": 2.3}, "log10_rate_constant_per_second": {"r²SCAN+rVV10": [-19.5, -13.7, -9.8], "rev-vdW-DF2": [-19.4, -13.6, -9.7], "optB88-vdW": [-16.5, -11.3, -7.8], "spread": [3.0, 2.4, 2.0]}}, "log10_reverse_rate_constant_per_second": {"r²SCAN+rVV10": [4.6, 6.0, 6.9], "rev-vdW-DF2": [4.2, 5.7, 6.7], "optB88-vdW": [4.3, 5.8, 6.8], "spread": [0.4, 0.3, 0.2]}, "log10_chance_that_a_colliding_molecule_reacts_before_it_leaves": {"r²SCAN+rVV10": [-31.2, -27.2, -24.4], "rev-vdW-DF2": [-32.7, -28.4, -25.4], "optB88-vdW": [-24.1, -21.4, -19.6], "spread": [8.6, 7.0, 5.8]}, "log10_rate_per_site_per_second_if_it_were_the_only_reaction": {"r²SCAN+rVV10": [-27.1, -23.2, -20.4], "rev-vdW-DF2": [-28.7, -24.4, -21.5], "optB88-vdW": [-20.0, -17.4, -15.6], "spread": [8.7, 7.0, 5.9]}}, {"equation": "[C₄H₉S]* + Hf(OtBu)₄ → OtBu* + [C₄H₉S]Hf(OtBu)₃, where the inhibitor's group is in square brackets", "vibrations": "estimated", "over_its_transition_state_from_the_bound_molecule": {"log10_prefactor_per_second_at_250_C": 12.8, "log10_rate_constant_per_second": {"r²SCAN+rVV10": [-25.1, -17.9, -13.0], "rev-vdW-DF2": [-18.1, -12.2, -8.2], "optB88-vdW": [-15.0, -9.7, -6.1], "spread": [10.1, 8.2, 6.9]}}, "log10_rate_per_site_per_second_if_it_were_the_only_reaction": {"r²SCAN+rVV10": [-32.8, -27.3, -23.6], "rev-vdW-DF2": [-27.4, -23.0, -19.9], "optB88-vdW": [-21.2, -16.8, -14.2], "spread": [11.6, 10.5, 9.4]}}]}}, "run_times": ["annealing of the layer with the learned potential PET-MAD and D3(BJ), 2 runs (220 to 234 atoms): 488 to 779 s each on 16 vCPUs (AMD EPYC, Intel Xeon).", "search for the precursor's poses on the layer with the learned potential PET-MAD and D3(BJ) (291 atoms): 1,136 s on 32 vCPUs (Intel Xeon).", "search for the precursor's reaction in the layer with the learned potential PET-MAD and D3(BJ), 3 runs (291 atoms): 1,927 to 4,463 s each on 32 vCPUs (AMD EPYC, Intel Xeon).", "r²SCAN+rVV10 relaxation of a molecule in the DFT code, with the learned potential PET-MAD choosing the steps, 3 runs (57 atoms): 172 to 364 s each on 16 vCPUs (AMD EPYC, Intel Xeon).", "r²SCAN+rVV10 single point of a molecule in the DFT code, with a search for lower electronic states, 3 runs (57 atoms): 72 to 94 s each on 16 vCPUs (AMD EPYC).", "r²SCAN+rVV10 relaxation, with the learned potential PET-MAD choosing the steps, 10 runs (277 to 291 atoms): 284 to 2,439 s each on 32 vCPUs (AMD EPYC, Intel Xeon).", "anneals by molecular dynamics, and relaxations with a learned potential, and not DFT, 8 runs (277 to 291 atoms): 124 to 246 s each on one shared H100.", "r²SCAN+rVV10 single point, with a search for lower electronic states, 16 runs (220 to 291 atoms): 946 to 3,992 s each on 32 vCPUs (AMD EPYC, Intel Xeon).", "r²SCAN+rVV10 relaxation, with the learned potential PET-MAD choosing the steps, 10 runs (220 to 234 atoms): 72 to 1,349 s each on 16 vCPUs (AMD EPYC, Intel Xeon).", "r²SCAN+rVV10 single point, with a search for lower electronic states, 2 runs (220 to 234 atoms): 1,668 to 1,747 s each on 16 vCPUs (AMD EPYC).", "r²SCAN+rVV10 search for a saddle in the DFT code, with the learned potential PET-MAD choosing the steps, 8 runs (277 to 291 atoms): 353 to 1,620 s each on 32 vCPUs (AMD EPYC, Intel Xeon).", "r²SCAN+rVV10 held relaxation, with the learned potential PET-MAD choosing the steps, 2 runs (277 to 291 atoms): 1,123 to 1,312 s each on 32 vCPUs (Intel Xeon).", "a run of the DFT code that needed more memory, 13 runs (220 to 234 atoms): 391 to 1,974 s each on 16 vCPUs (AMD EPYC, Intel Xeon).", "rev-vdW-DF2 single point, with a search for lower electronic states (234 atoms): 3,773 s on 16 vCPUs (Intel Xeon).", "optB88-vdW single point, with a search for lower electronic states, 2 runs (220 to 234 atoms): 2,041 to 2,185 s each on 16 vCPUs (Intel Xeon).", "rev-vdW-DF2 single point of a molecule in the DFT code, with a search for lower electronic states, 3 runs (57 atoms): 38 to 150 s each on 16 vCPUs (AMD EPYC, Intel Xeon).", "optB88-vdW single point of a molecule in the DFT code, with a search for lower electronic states, 3 runs (57 atoms): 37 to 86 s each on 16 vCPUs (AMD EPYC, Intel Xeon).", "rev-vdW-DF2 single point, with a search for lower electronic states, 17 runs (220 to 291 atoms): 532 to 2,499 s each on 32 vCPUs (AMD EPYC, Intel Xeon).", "optB88-vdW single point, with a search for lower electronic states, 16 runs (220 to 291 atoms): 625 to 2,498 s each on 32 vCPUs (AMD EPYC, Intel Xeon).", "search for the precursor's poses on the layer with the learned potential PET-MAD and D3(BJ) (277 atoms): 2,783 s on 16 vCPUs (AMD EPYC).", "search for the precursor's reaction in the layer with the learned potential PET-MAD and D3(BJ), 3 runs (277 atoms): 8,219 to 9,111 s each on 16 vCPUs (AMD EPYC, Intel Xeon)."]}